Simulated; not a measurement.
{"formula": "BaMgIrGa2", "space_group": "P4/mmm", "property": "plasma frequency and Fermi velocity", "method": {"name": "r²SCAN", "program": "The DFT code and BoltzTraP2 26.3.1", "known_error": "In our tests on 28 metals, its plasma frequencies missed the measured ones by 13% in the median and were mostly too high, most of all in the magnets Fe and FeSn, at 1.7 and 2.6 times the measured."}, "notes": ["BoltzTraP2 interpolated the bands from 420 irreducible k-points. The sums over the Fermi surface are at 300 K, without spin–orbit coupling. The plasma frequency is Drude's, unscreened. All electrons are taken to have one mean free path λ, which isn't calculated. Correlations that make electrons heavier are left out.", "These are the figures of the magnetic order that is given, and can change much with that order."], "caution": "The crystal's structure or ground state is in some doubt; see the notes after the results.", "values": {"plasma_frequency_eV": 2.66, "rms_fermi_velocity_1e5_m_per_s": 3.75, "resistivity_times_mean_free_path_1e-16_ohm_m2": 28.4, "lowest_plasma_frequency_eV": 2.52, "highest_plasma_frequency_eV": 2.73, "resistivity_times_mean_free_path_along_best_axis_1e-16_ohm_m2": 27.2, "resistivity_times_mean_free_path_along_worst_axis_1e-16_ohm_m2": 31.0, "spin_polarisation_of_current_percent": 15}, "structure": {"cell": {"a": 4.85, "c": 5.033}, "sites": [["Ba", "1a", 0, 0, 0], ["Mg", "1c", 0.5, 0.5, 0], ["Ir", "1d", 0.5, 0.5, 0.5], ["Ga", "2e", 0, 0.5, 0.5]], "relaxed_in": "r²SCAN", "starting_structure": "a calculated one from the Open Quantum Materials Database"}, "ground_state": {"method": "r²SCAN", "program": "dft", "energy_above_hull_meV_per_atom": 1, "magnetic_order": "ferromagnetic"}, "notes_on_the_results": {"notes": ["The plasma frequency is 2.73 eV in the ab plane and 2.52 along c, with a root mean square of 2.66.", "The resistivity times λ is 27.2 × 10⁻¹⁶ Ω m² in the ab plane and 31.0 along c, with a harmonic mean of 28.4.", "The mean plasma frequency is 2.02 eV for the majority spin and 1.73 eV for the minority spin, which add in squares. In these sums the two spins have 0.18 and 0.28 states per eV and atom, with root-mean-square velocities of 4.59 and 3.11 × 10⁵ m/s. With one relaxation time, the current's spin polarisation is 15%, in favour of the majority spin.", "The remaining notes are on the crystal's structure and ground state.", "DFT often gives a metal weak moments that the real one lacks, so this one's may not be real.", "The moments vanish in a run with spin–orbit coupling, so the magnetic order that is given may exist only without it."]}, "run_times": {"this_property": ["r²SCAN single point with band energies (5 atoms, 686 k-points, bands at 70 k-points, spin-polarised): 36 s on 4 vCPUs (AMD EPYC).", "r²SCAN single point with band energies, 4 runs (5 atoms, 686 k-points, spin-polarised): from 20 s (bands at 180 k-points) to 31 s (bands at 420 k-points) on 16 vCPUs (AMD EPYC), summing to 1.7 min.", "BoltzTraP2, band interpolation and Boltzmann transport, 3 runs (5 atoms, 6 bands): from 5 s (180 irreducible k-points) to 8 s (420 irreducible k-points) on 4 vCPUs (AMD EPYC), summing to 19 s.", "Together these used 31 vCPU-minutes."]}}